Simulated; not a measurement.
{"formula": "ScTi3Zn4", "space_group": "P4/mmm", "property": "electric field gradients and quadrupole couplings", "method": {"name": "r²SCAN", "program": "dft", "known_error": "In our tests on 74 crystals, none a known magnet or with a U, 83 quadrupole couplings lay typically 10% from the measured ones, but small ones can be far off, and in four salts with nearly degenerate d orbitals Fe's Mössbauer splittings were mostly 1.6 to 3 times too large."}, "notes": ["The gradients are for atoms at rest. Vzz is the tensor's principal value of largest size. A coupling is the size of eQVzz/h, for the isotope's tabulated quadrupole moment Q (Stone, IAEA, INDC(NDS)-0833, 2021). A site's number counts its element's sites in the structure's order.", "The gradients are those of the magnetic state, whose order, uneven filling of the orbitals or slight distortion can give a site a gradient or an asymmetry that the structure's symmetry forbids. Where it makes a site's atoms differ, the largest is given. An NQR line leaves out the hyperfine field of that order, which would split it.", "The remaining notes are on the crystal's structure and ground state.", "r²SCAN can give a metal moments that are too large, or that the real one lacks, and can choose the wrong order."], "caution": "Some of these results are doubtful; see the notes after them.", "values": {"sites": {"Sc": {"Vzz_1e21_V_per_m2": -0.31, "asymmetry": 0.04, "Vzz_axis": "along c", "isotope": "45Sc", "quadrupole_coupling_size_MHz": 1.65, "highest_NQR_line_MHz": 0.353}, "Ti1": {"Vzz_1e21_V_per_m2": -0.71, "asymmetry": 0.78, "isotope": "49Ti", "quadrupole_coupling_size_MHz": 4.22, "highest_NQR_line_MHz": 0.845}, "Ti2": {"Vzz_1e21_V_per_m2": 0.66, "asymmetry": 0.05, "isotope": "49Ti", "quadrupole_coupling_size_MHz": 3.92, "highest_NQR_line_MHz": 0.84}, "Ti3": {"Vzz_1e21_V_per_m2": 0.97, "asymmetry": 0.7, "isotope": "49Ti", "quadrupole_coupling_size_MHz": 5.8, "highest_NQR_line_MHz": 1.18}, "Zn": {"Vzz_1e21_V_per_m2": -0.94, "asymmetry": 0.1, "isotope": "67Zn", "quadrupole_coupling_size_MHz": 2.77, "highest_NQR_line_MHz": 0.828}}}, "structure": {"cell": {"a": 4.528, "c": 6.316}, "sites": [["Sc", "1a", 0, 0, 0], ["Ti", "1b", 0, 0, 0.5], ["Ti", "1c", 0.5, 0.5, 0], ["Ti", "1d", 0.5, 0.5, 0.5], ["Zn", "4i", 0, 0.5, 0.2602]], "relaxed_in": "r²SCAN", "starting_structure": "a calculated one from the Alexandria database"}, "ground_state": {"method": "r²SCAN", "program": "dft", "energy_above_hull_meV_per_atom": 37, "magnetic_order": "antiferromagnetic"}, "notes_on_the_results": {"notes": ["At Ti1, Ti2, Ti3 and Zn, a coarser mesh of k-points may change the gradient by up to a quarter, or by 0.04 × 10²¹ V/m² where it is small.", "The remaining notes are on the crystal's structure and ground state.", "In its magnetic order, a distortion strains the crystal by up to 1.6%, which is averaged out in the structure that is given."]}, "run_times": {"this_property": ["r²SCAN single point with electric field gradients, 2 runs (16 atoms, spin-polarised): 30 s (320 k-points) and 51 s (686 k-points) on 16 vCPUs (AMD EPYC)."]}}